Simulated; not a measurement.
{"formula": "HfNi9Zn2", "space_group": "P4/mmm", "property": "magnetic moments under pressure", "method": {"name": "r²SCAN, from cells of slightly less and more volume with the shape and atoms relaxed, at 0 K", "program": "dft", "known_error": "In our tests of r²SCAN on three strongly magnetic metals, the net moment's fall with pressure was within 12% of the measured one in two of them, but three times too small in YFe₂, and in 29 crystals whose d ln m/d ln V was 1 or more, another meta-GGA found no magnetic order in half, and typically differed by a factor of two in the rest."}, "notes": ["The values leave out spin–orbit coupling.", "The remaining notes are on the crystal's structure and ground state.", "r²SCAN can give a metal moments that are too large, or that the real one lacks, and can choose the wrong order."], "caution": "The crystal's structure or ground state is in some doubt; see the notes after the results.", "values": {"log_moment_slope_with_log_volume": 1.01, "hydrostatic_bulk_modulus_GPa": 194}, "structure": {"cell": {"a": 3.615, "c": 10.611}, "sites": [["Hf", "1a", 0, 0, 0], ["Ni", "1c", 0.5, 0.5, 0], ["Ni", "2e", 0, 0.5, 0.5], ["Ni", "2h", 0.5, 0.5, 0.3376], ["Ni", "4i", 0, 0.5, 0.178], ["Zn", "2g", 0, 0, 0.3401]], "relaxed_in": "r²SCAN", "starting_structure": "a calculated one from the Alexandria database"}, "ground_state": {"method": "r²SCAN", "program": "dft", "energy_above_hull_meV_per_atom": 22, "magnetic_order": "ferromagnetic", "kind_of_order_is_decided_in_this_method": false}, "notes_on_the_results": {"notes": ["With 2% less and more volume (steps of 0.02 in ln V), and the shape and atoms relaxed, in the same magnetic order, the pressure changes by +4.06 and −3.70 GPa, which is a bulk modulus of 194 GPa. Each 1% of volume changes a by 0.33% and c by 0.33%.", "The integral of the spin density's size, which is 0.34 μB per atom, changes by −2.00% when squeezed and by +2.04% when stretched, so d ln m/d ln V is 1.01. The net moment changes by −0.032 and +0.032 μB per formula unit.", "The remaining notes are on the crystal's structure and ground state.", "The magnetic order is undecided, since the lowest states are too close to rank with confidence."]}, "run_times": {"this_property": ["r²SCAN relaxation in a fixed cell, 5 runs (12 atoms, 600 k-points, spin-polarised): from 19 s (2 steps) to 37 s (3 steps) on 16 vCPUs, summing to 2.3 min."]}}